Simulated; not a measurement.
{"formula": "HgCr2S4", "space_group": "Fd-3m", "property": "relaxed structure and ground state", "method": {"name": "LAK", "program": "VASP 6.6.1", "in_general": "The crystal is relaxed with density functional theory in VASP, a plane-wave PAW code, using LAK, a meta-GGA functional, with spin. DFT starts from a learned potential's guess (PET-MAD or PET-OMat) where that lies near the starting structure, and from the starting structure too where the guess goes far. A few collinear magnetic orders are tried wherever a moment survives, and the relaxation keeps the starting symmetry unless such an order lowers it. All this is at 0 K, for perfectly ordered crystals, without zero-point energy, spin–orbit coupling, a Hubbard U or long-range dispersion forces. VASP gives the energies, forces and stresses, and our own optimiser moves the atoms and the cell, with the stress corrected for the finite cutoff."}, "values": {"volume_Å3_per_atom": 20.36, "density_g_per_cm3": 5.04, "formation_energy_eV_per_atom": -0.824, "band_gap_eV": 0.77, "least_direct_gap_eV": 0.86, "magnetic_order": "ferromagnetic", "net_spin_moment_μB_per_formula_unit": 6.0, "largest_atomic_spin_moment_μB": 2.84}, "structure": {"origin_choice": 2, "cell": {"a": 10.447}, "sites": [["Hg", "8a", 0.125, 0.125, 0.125], ["Cr", "16d", 0.5, 0.5, 0.5], ["S", "32e", 0.2662, 0.2662, 0.2662]], "relaxed_in": "LAK", "starting_structure": "a calculated one from the Materials Project", "before_relaxation": {"space_group": "Fd-3m", "origin_choice": 2, "cell": {"a": 10.3}, "sites": [["Hg", "8a", 0.125, 0.125, 0.125], ["Cr", "16d", 0.5, 0.5, 0.5], ["S", "32e", 0.2659, 0.2659, 0.2659]]}}, "notes_on_the_results": {"notes": ["Relaxed HgCr₂S₄: space group Fd-3m, 14 atoms in the primitive cell, 20.36 Å³ per atom, 5.04 g/cm³", "Neighbours: Hg has 4 S at 2.55 Å [HgS₄ tetrahedron]. Cr has 6 S at 2.45 Å [CrS₆ octahedron, angles 82 to 98°]. S has 3 Cr at 2.45 Å and 1 Hg at 2.55 Å. The shortest Cr–Cr distance is 3.69 Å.", "Formation energy: −0.824 eV per atom, from fcc Hg (space group Fm-3m, not its usual form), antiferromagnetic bcc Cr (space group Im-3m) and orthorhombic S₈ (space group Fddd).", "Magnetism: ferromagnetic, with a net moment of 6.00 μB per formula unit (μ₀M = 0.491 T). The moments within atomic spheres, whose radii are about 0.4 of each atom's shortest bond and so grow with it, are Cr 2.84, S −0.07 μB.", "This is the lowest state found from six collinear starts. On the structure relaxed from parallel spins, rougher runs with fewer k-points give the states these energies in meV per Cr, by the share of Cr–Cr pairs that are opposed: parallel, 0; 1/4 at 3.69 Å and half at 6.40 Å, +9.9; 1/3 at 3.69 Å and 2/3 at 6.40 Å, +12.5; 2/3 at 3.69 Å and 1/3 at 6.40 Å, +34. With the full k-points, and relaxed only where that promised a gain, the best other state lies 10.7 meV per Cr higher. The gap depends on that small lead: on the k-points of the final runs in LAK, the opposed order at +10.7 meV per Cr has a gap about 0.7 eV wider than this one's. The list leaves out further states, from +41 up.", "Band gap (LAK): 0.77 eV, from the top of the valence bands at Γ in the majority spin to the bottom of the conduction bands at Γ in the other. The least direct gap within one spin is 0.86 eV, at Γ."]}, "run_times": {"this_calculation": ["VASP, LAK single point, 6 runs (14 atoms): from 2.2 min (3×3×3 k-mesh, light settings) to 8.6 min (4×4×4 k-mesh, spin-polarised) on 4 vCPUs (AMD EPYC), summing to 26 min.", "VASP, LAK single point, 4 runs (28 atoms, 32 k-points, spin-polarised): from 8.4 min (light settings) to 20 min on 16 vCPUs (AMD EPYC), summing to 52 min.", "The learned potential PET-OMat, finite-difference Hessian to precondition DFT's relaxation (14 atoms): 9 s on 4 vCPUs (AMD EPYC).", "VASP, LAK relaxation (14 atoms, 4×4×4 k-mesh, spin-polarised, 4 steps): 12 min on 16 vCPUs (AMD EPYC).", "VASP, LAK single point with band energies (14 atoms, 4×4×4 k-mesh, bands at 34 k-points, spin-polarised): 6.8 min on 16 vCPUs (AMD EPYC).", "Together these used 21 vCPU-hours."]}}